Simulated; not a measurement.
{"formula": "InS", "space_group": "Pnnm", "property": "dielectric response", "method": {"name": "r²SCAN perturbation theory, at 0 K", "program": "dft", "known_error": "In our tests against measurements, in r²SCAN, electronic permittivities of main-group and closed-shell compounds were typically 4% too high (65 crystals), and static ones under 20 were 4% off (85, mostly measured at room temperature)."}, "notes": ["The indices and the reflectance, at normal incidence, hold well below the gap and above the vibrations, and the polarisability is by Clausius and Mossotti's relation. A single permittivity is a mean over directions, and the single index and the reflectance follow from the mean electronic permittivity. The principal indices are listed lowest first, and the birefringence is their spread.", "Tensors have x along a and y in the plane of a and b, and a Born tensor is that of the atom at its site's listed position, with a row for each direction of the field.", "The listed frequencies are harmonic, at Γ and transverse, with each degenerate set given once. Stability away from Γ wasn't calculated.", "The remaining notes are on the crystal's structure and ground state.", "The gap in r²SCAN is typically 20 to 30% too narrow, by our tests."], "caution": "The crystal's structure or ground state is in some doubt; see the notes after the results.", "structure": {"cell": {"a": 4.706, "b": 10.657, "c": 3.964}, "sites": [["In", "4g", 0.124, 0.1194, 0], ["S", "4g", 0.0419, 0.6552, 0]], "relaxed_in": "r²SCAN", "starting_structure": "a measured one from the Crystallography Open Database"}, "values": {"static_permittivity": 13.6, "electronic_permittivity": 7.85, "ionic_permittivity": 5.8, "refractive_index": 2.8, "principal_refractive_indices": [2.616, 2.684, 3.082], "birefringence": 0.466, "reflectance_below_the_gap": 0.225, "electronic_polarisability_Å3_per_formula_unit": 8.25, "static_permittivity_tensor": [[12.7, 0, 0], [0, 15.5, 0], [0, 0, 12.8]], "electronic_permittivity_tensor": [[6.84, 0, 0], [0, 9.5, 0], [0, 0, 7.2]], "born_charges_e": [{"site": "In", "mean": 2.57, "tensor": [[2.27, -0.62, 0], [0.33, 2.72, 0], [0, 0, 2.72]]}, {"site": "S", "mean": -2.57, "tensor": [[-2.27, 0.67, 0], [0.62, -2.72, 0], [0, 0, -2.72]]}], "infrared_active_frequencies_cm-1": [84, 98, 194, 223, 229, 285, 289], "permittivity_that_each_adds": [0.38, 0.66, 0.87, 1.01, 1.86, 0.6, 0.41], "other_optical_frequencies_cm-1": [41, 58, 68, 72, 99, 146, 155, 221, 227, 246, 273, 275, 312, 338], "highest_polar_longitudinal_frequency_cm-1": 322}, "measured": ["Measured: highest zone-centre phonon 317.6 cm⁻¹ (single crystal, 300 K, Raman scattering)."], "ground_state": {"method": "r²SCAN", "program": "dft", "energy_above_hull_meV_per_atom": 0, "magnetic_order": "none"}, "notes_on_the_results": {"notes": ["Of the 5.80 that the ions add to the mean permittivity, 1.86 comes from the vibration at 229 cm⁻¹ (kinetic energy 78% S and 22% In), 1.01 from that at 223 cm⁻¹ (75% S and 25% In) and 0.87 from that at 194 cm⁻¹ (69% S and 31% In). The lowest vibration that adds 0.1 or more is at 84 cm⁻¹ (88% In and 12% S), and adds 0.38. The polar vibrations' mean frequency, weighted by what each adds and taken over inverse squares, is 164 cm⁻¹.", "The lowest optical vibration's kinetic energy is 81% In and 19% S, and the highest one's 79% S and 21% In.", "The structure's symmetry forbids piezoelectricity.", "The remaining notes are on the crystal's structure and ground state.", "Its volume ends 7% larger than in the measured structure from which it began, which is beyond the usual error."]}, "run_times": {"this_property": ["r²SCAN DFPT Γ-point phonons, permittivity and Born charges with their ground state (8 atoms, 80 k-points, 320-point k-mesh for the field's response in a reduced basis): 2.3 min on 16 vCPUs (AMD EPYC)."]}}